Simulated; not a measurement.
{"formula": "Ca2PF", "space_group": "Pmmn", "property": "lattice thermal conductivity", "of": {"temperature_K": 300}, "method": {"name": "the phonons' Boltzmann equation with three-phonon, four-phonon and isotope scattering, and wave-like tunnelling between branches, on forces from r²SCAN", "program": "The DFT code, phono3py 4.13 and FourPhonon 1.3, with our own scripts for the force constants", "known_error": "In our test of r²SCAN near 300 K on 44 crystals that are bonded in three dimensions, it lay typically 13% above single crystals' measured values and 50% above polycrystals', and one in ten was off by a factor of 2."}, "notes": ["The crystal is taken as perfectly ordered, and any mixing of its elements on one kind of site, as in a solid solution, would usually lower the conductivity, and greatly if their masses differ widely.", "The conductivity is a mean over directions, for the perfect lattice as it is at 0 K, whether or not that survives to this temperature.", "The force constants were fitted to the forces in 140 randomly displaced supercells, with Born charges found by perturbation theory with r²SCAN.", "The strongest bonds set the cubic forces' share, which says little of a loosely held atom.", "The carriers' medians are weighted by the heat that each mode carries, and that of the free path needn't be the product of the other two. These medians follow whichever modes still carry the heat, so more scattering can raise them.", "Branches are counted from the lowest at each wavevector.", "The phonons' mesh has 1,125 wavevectors, and a listed mode's share of the heat is that of all its equivalent wavevectors together. The modes nearest Γ also stand for the longer waves that the mesh misses, so their shares, and those of the lowest frequencies, depend on the mesh.", "Tunnelling between branches is in the conductivity, and is left out of the shares of the heat and of the medians.", "An element's sites are numbered in the order in which the structure lists them.", "Wavevectors q are in the reciprocal axes of the conventional cell.", "The remaining notes are on the crystal's structure and ground state.", "The gap in r²SCAN is typically 20 to 30% too narrow, by our tests."], "structure": {"origin_choice": 2, "cell": {"a": 3.884, "b": 4.278, "c": 10.206}, "sites": [["Ca", "2a", 0.25, 0.25, 0.1112], ["Ca", "2b", 0.25, 0.75, 0.3855], ["P", "2a", 0.25, 0.25, 0.8228], ["F", "2a", 0.25, 0.25, 0.4709]], "relaxed_in": "r²SCAN", "starting_structure": "a calculated one from the Alexandria database"}, "values": {"conductivity_W_per_m_K": 6.7, "conductivity_by_axis_W_per_m_K": {"a": 6.6, "b": 8.1, "c": 5.3}, "isotopically_pure_conductivity_W_per_m_K": 6.8, "conductivity_in_100_nm_grains_W_per_m_K": 5.1, "conductivity_by_axis_within_one_100_nm_grain_W_per_m_K": {"a": 5.3, "b": 6.0, "c": 3.9}, "frequency_below_which_heat_is_carried_in_100_nm_grains_cm-1": {"50%": 119, "90%": 236}, "percent_of_heat_by_the_lowest_three_branches_in_100_nm_grains": 46, "lattice_thermal_diffusivity_mm2_per_s": 3.8, "isochoric_heat_capacity_MJ_per_m3_K": 1.78, "heat_carriers": {"median_free_path_nm": 16, "median_speed_km_per_s": 3.2, "median_lifetime_ps": 4.7, "percent_of_heat_capacity_that_carries_half_the_heat": 3.0}, "frequency_below_which_heat_is_carried_cm-1": {"50%": 99, "90%": 218}, "percent_of_heat_by_frequency_cm-1": {"0 to 50": 24, "50 to 100": 26, "100 to 150": 22, "150 to 200": 15, "200 to 250": 7, "250 to 300": 5, "over 300": 1}, "percent_of_heat_by_branch": {"1": 18, "2": 21, "3": 17, "4": 4, "5": 8, "6": 5, "7 to 24": 28}, "modes_that_carry_the_most_heat": [{"branch": 2, "at": "q = (0, 1/15, 0)", "equivalent_wavevectors": 2, "frequency_cm-1": 20, "speed_km_per_s": 3.8, "lifetime_ps": 160, "percent_of_heat": 2.4}, {"branch": 2, "at": "q = (0, 0, 1/5)", "equivalent_wavevectors": 2, "frequency_cm-1": 24, "speed_km_per_s": 3.6, "lifetime_ps": 98, "percent_of_heat": 1.9}, {"branch": 3, "at": "q = (0, 1/15, 1/5)", "equivalent_wavevectors": 4, "frequency_cm-1": 54, "speed_km_per_s": 6.4, "lifetime_ps": 19, "percent_of_heat": 1.7}, {"branch": 3, "at": "q = (0, 1/15, 0)", "equivalent_wavevectors": 2, "frequency_cm-1": 34, "speed_km_per_s": 6.5, "lifetime_ps": 37, "percent_of_heat": 1.7}, {"branch": 3, "at": "q = (1/15, 0, 0)", "equivalent_wavevectors": 2, "frequency_cm-1": 40, "speed_km_per_s": 6.8, "lifetime_ps": 27, "percent_of_heat": 1.5}, {"branch": 2, "at": "q = (1/15, 1/15, 1/5)", "equivalent_wavevectors": 8, "frequency_cm-1": 41, "speed_km_per_s": 4.0, "lifetime_ps": 24, "percent_of_heat": 1.5}, {"branch": 3, "at": "q = (0, 0, 1/5)", "equivalent_wavevectors": 2, "frequency_cm-1": 39, "speed_km_per_s": 5.9, "lifetime_ps": 27, "percent_of_heat": 1.4}, {"branch": 2, "at": "q = (1/15, 1/15, 0)", "equivalent_wavevectors": 4, "frequency_cm-1": 32, "speed_km_per_s": 4.0, "lifetime_ps": 41, "percent_of_heat": 1.4}], "heat_capacity_weighted_anharmonic_linewidth_percent_of_frequency": 1.5, "cubic_forces_at_classical_thermal_displacements_percent_of_harmonic": 19, "four_phonon_percent_of_heat_carrying_phonons_scattering": 11, "tunnelling_percent_of_conductivity": 4}, "ground_state": {"method": "r²SCAN", "program": "dft", "energy_above_hull_meV_per_atom": 23, "magnetic_order": "none"}, "notes_on_the_results": {"notes": ["The conductivity would be 18% higher without four-phonon scattering, and 1% lower in the relaxation-time approximation.", "Our own correction for the longest sound waves, which phono3py's mesh samples poorly, gives 8% of the conductivity.", "The grains' walls are taken to scatter every phonon. The conductivity in grains includes 0.28 W/(m K) of tunnelling, which was calculated again with the walls' scattering added to the modes' widths. The values by axis within one grain include tunnelling.", "Tunnelling isn't calculated again for the mean values without four-phonon scattering and with one isotope of each element, but is held at 0.28 W/(m K).", "By the fitted force constants, the lowest optical mode at Γ is 97 cm⁻¹, moving the atoms mostly along a, with 79% of its kinetic energy on Ca (49% on Ca1 and 30% on Ca2) and 18% on F; and the lowest mode of the waves that double the cell, at q = (0, 0, 1/2), is 55 cm⁻¹, moving the atoms mostly along a, with 58% of its kinetic energy on Ca (53% on Ca2), 26% on F and 15% on P. A mode can be low because its atoms are heavy, so these shares needn't show which atom is held most loosely.", "A separate calculation of its harmonic spectrum, by frozen waves, found no imaginary mode at its own wavevectors."]}, "run_times": {"this_property": ["Drawing of randomly displaced supercells: 1 s on 4 vCPUs (Intel Xeon).", "r²SCAN single point, 110 runs: from 8 s (24 atoms, 12 k-points) to 30 s (40 atoms, 2×2×2 k-mesh) on 4 vCPUs (AMD EPYC), summing to 34 min.", "r²SCAN single point, 34 runs: from 7 s (40 atoms, 10 k-points) to 17 s (40 atoms, 18 k-points) on 16 vCPUs (AMD EPYC), summing to 6.2 min.", "r²SCAN DFPT permittivity and Born charges with their ground state (8 atoms, 144 k-points, 540-point k-mesh for the density and further k-points of its own for the field's response): 52 s on 16 vCPUs (AMD EPYC).", "phono3py and FourPhonon, phonon Boltzmann transport with three-phonon scattering and randomly sampled four-phonon processes, after a fit of force constants to given forces (8 atoms, 1,125 three-phonon q-points): 4.2 min on 16 vCPUs (AMD EPYC).", "Together these used 5.3 vCPU-hours."]}}